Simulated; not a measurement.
{"series": "Core levels after adsorption of the radicals CH3, NH2, OH and F on bare Pt(111)", "what_changes": "the element", "about": "These values are gathered from the members' own records, and the series may have further members that aren't given here. A pair of members is compared in the methods that have both. The methods disagree on it if two put it in opposite orders, each by more than any stated margin, and it's otherwise too close to tell if one is within that margin. Signs are counted likewise. A percentage is null where the mean size is within the margin. Agreement between methods doesn't show that they're right.", "quantities": [{"quantity": "shift from the substrate's own line, of a surface atom that the species has changed, in eV", "methods_and_checks": ["Plane-wave PAW DFT in VASP 6.6.1, as the difference of total energies with and without a core hole, corrected on a surface for the hole's periodic images. Each functional takes the same structure, which r²SCAN+rVV10 in our DFT code relaxed, mostly from a learned potential's proposal. Each element's binding energies are tied to one measured line, so the functionals' agreement on their size shows little, and it's their changes between members that test them. The runs have a frozen core, and on our test molecules r²SCAN's 2p shifts of Al, Si, P and S were on average 6 to 7% larger than all-electron PySCF's, by up to 0.6 eV, and some metals' were off by as large a share or more. A small shift whose initial- and final-state parts nearly cancel can be off by a larger one. A member with unlike atoms of an element gives the sort that its note names. Unless the quantity names an element, that atom can be of another element from one member to the next, as the one that binds comes first. Outside metals each face has its own zero, its vacuum level, so a change of binding energy between faces includes that of their potentials, and spectra wouldn't show it as it stands. Members can differ in their site and coverage, and their own records have the known errors."], "members": [{"member": "OH", "note": "4f7/2 of surface Pt bonded to 9 Pt, and to O of the species", "r²SCAN": 0.07, "RPBE": 0.03, "PBEsol": 0.03}, {"member": "F", "note": "4f7/2 of surface Pt bonded to 9 Pt, and to F of the species; its sort is unchecked against measurements", "r²SCAN": 0.46, "RPBE": 0.38, "PBEsol": 0.37}], "agreement": {"margin": 0.1, "all methods": {"on_each_member's_sign": {"agree": 1, "disagree": 0, "too_close_to_tell": 1}, "on_each_pair's_order": {"agree": 1, "disagree": 0}}, "RPBE against r²SCAN": {"on_each_member's_sign": {"agree": 1, "disagree": 0, "too_close_to_tell": 1}, "on_each_pair's_order": {"agree": 1, "disagree": 0}, "mean_difference": -0.06, "mean_absolute_difference_as_percent_of_the_mean_size": 22.6, "mean_absolute_difference_in_changes_between_members_as_percent_of_their_mean_size": 10.3}, "PBEsol against r²SCAN": {"on_each_member's_sign": {"agree": 1, "disagree": 0, "too_close_to_tell": 1}, "on_each_pair's_order": {"agree": 1, "disagree": 0}, "mean_difference": -0.065, "mean_absolute_difference_as_percent_of_the_mean_size": 24.5, "mean_absolute_difference_in_changes_between_members_as_percent_of_their_mean_size": 12.8}}}]}